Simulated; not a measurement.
{"formula": "Mg2FeIr5B2", "space_group": "P4/mbm", "property": "surface energy and work function", "of": {"face": "(3 1 0)", "terminations": ["Mg, with Mg at 0.18 Å and B at 0.30 Å beneath it as cut", "Fe2Ir2B2, with Mg at 0.44 Å beneath it as cut"]}, "method": {"name": "r²SCAN on a slab", "program": "dft", "known_error": "In our r²SCAN tests on four faces of Fe and Ni, work functions were 0.25 to 1.0 eV too low, and Fe's mean surface energy matched measurement; other magnets' are untested."}, "notes": ["The slab was started in the crystal's magnetic order, and no other was tried at the face.", "The surface stress is rough: in our test on one face of a metal, it went from 0.8 to 1.9 N/m with the mesh and the thickness.", "The moments are sizes, for each element's outermost atoms, however deep those lie. Each is within a sphere whose radius is about 0.4 of its atom's shortest bond, so a change in that bond at the face changes the value by that alone.", "The slab's two sides differ, so its energy and stress are their means, and any pair of numbers is in the order of the terminations.", "The slab is bare and stoichiometric. A learned potential (PET-OMat) chose its cut and starting positions, from which r²SCAN relaxed it, with its middle held. A reconstruction may have been missed, and no other thickness was tried.", "The values leave out spin–orbit coupling.", "The remaining notes are on the crystal's structure and ground state.", "r²SCAN can give a metal moments that are too large, or that the real one lacks, and can choose the wrong order."], "caution": "Some of these results are doubtful; see the notes after them.", "values": {"mean_surface_energy_J_per_m2": 2.37, "work_function_eV": [4.79, 4.7], "mean_tensile_surface_stress_averaged_over_directions_N_per_m": 1.6, "outer_atoms_move_out_from_slab_middle_A": [{"Mg": -0.22}, {"B": -0.31, "Ir": -0.23, "Fe": {"least": -0.07, "greatest": 0.06}}], "moment_within_spheres_of_topmost_atoms_μB": [{"Fe": 3.21}, {"Fe": 3.38}], "their_moment_within_spheres_in_the_crystal_μB": [{"Fe": 3.26}, {"Fe": 3.26}]}, "structure": {"cell": {"a": 9.375, "c": 2.919}, "sites": [["Mg", "4g", 0.1766, 0.6766, 0], ["Fe", "2a", 0, 0, 0], ["Ir", "2c", 0, 0.5, 0.5], ["Ir", "8j", 0.0711, 0.2141, 0.5], ["B", "4g", 0.3742, 0.8742, 0]], "relaxed_in": "r²SCAN", "starting_structure": "a calculated one from the Materials Project", "slab": {"atoms": 80, "thickness_A": 11.9, "surface_cell": {"a": 2.92, "b": 29.65, "gamma": 90.0}}}, "ground_state": {"method": "r²SCAN", "program": "dft", "energy_above_hull_meV_per_atom": 0, "magnetic_order": "antiferromagnetic"}, "notes_on_the_results": {"notes": ["The final run, on a finer mesh than the relaxation's, leaves forces of up to 0.10 eV/Å, so the moves are rough.", "The cut breaks 23.1 Mg–Ir (2.76 to 2.93 Å), 13.9 Ir–Ir (2.76 to 3.00 Å), 10.4 Mg–B (2.62 to 2.87 Å), 9.2 Ir–B (2.16 to 2.22 Å) and 6.9 Fe–Ir (2.57 Å) bonds per nm², for the two new faces together.", "Another cut of this face gives 2.37 J/m², as the mean of its two sides."]}, "run_times": {"this_property": ["The learned potential PET-OMat, first guess at the structure, which DFT may not use (40 atoms): 13 s on 4 vCPUs (AMD EPYC).", "The learned potential PET-OMat, screening and relaxations of candidate slabs, 3 runs (at most 96 atoms): from 76 s (1 face) to 3.6 min (3 faces) on 16 vCPUs (AMD EPYC), summing to 6.3 min.", "r²SCAN relaxation in a fixed cell (80 atoms, 26 k-points, spin-polarised, cell with vacuum, 4 steps): 15 s on one H100 GPU.", "r²SCAN relaxation in a fixed cell, 4 runs (spin-polarised, cell with vacuum, 5 steps): from 69 s (40 atoms, 39 k-points) to 22 min (80 atoms, 26 k-points) on 16 vCPUs, summing to 50 min.", "r²SCAN single point, 2 runs (spin-polarised): 7 s (40 atoms, 475 k-points) and 15 s (80 atoms, 57 k-points, cell with vacuum) on one H100 GPU.", "r²SCAN single point, 5 runs (spin-polarised): from 97 s (40 atoms, 399 k-points) to 25 min (80 atoms, 38 k-points, cell with vacuum) on 16 vCPUs, summing to 43 min.", "r²SCAN single point, 2 runs (40 atoms, 95 k-points, spin-polarised, cell with vacuum): 8.7 to 13 min each on 4 vCPUs (Intel Xeon).", "r²SCAN relaxation in a fixed cell (40 atoms, 39 k-points, spin-polarised, cell with vacuum, 6 steps): 4.2 min on 16 vCPUs (Intel Xeon).", "Together these used 29 vCPU-hours and 37 s of an H100.", "These runs were for 6 cuts of its faces together."]}}